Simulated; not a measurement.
{"material": "amorphous SiO₂/largely crystalline HfO₂ with an oxide layer of Th", "family": "dipole layers between amorphous silica and largely crystalline hafnia", "design": {"dopant": "Th", "codopant": null, "share": 50}, "added_cations_1e14_per_cm2": {"Th": 7.26}, "method": "Learned potentials made this structure. NEP89 quenched the two films, and PET-MAD relaxed them, and then, with every mass set to 25 u, melted the middle of the stack at 5000 K, held it at 3200 K for 4.5 ps, cooled it to 1400 K in 9 ps and then to 100 K, and relaxed it. r²SCAN at 500 eV (PAW, Γ point, dipole correction) then relaxed it for up to 12 steps, towards 0.12 eV/Å. Atoms tagged 0 stayed where the potentials put them, and those tagged 2 moved as one body. The undoped stacks' and crystalline oxides' values were calculated beforehand in the DFT code, with the same PAW files. A threshold shift is the vacuum step of a blank, which is the same stack with a layer of HfO₂, less this stack's.", "check_against_measurements": "This method missed its check: for six elements, differences between mean shifts were 0.32 V off, where 0.25 was allowed and predicting no change gives 0.44. That supports a large change's direction, and not its size. The other quantities are unchecked. No measured shift was compared for Th.", "limits": "There is no silicon channel, gate metal or fixed charge, and the layer was put at the interface by hand. The potentials have no explicit long-range electrostatics. PET-MAD's energies favour large dipoles more than r²SCAN's do, so it probably exaggerates differences between layers. The slab's free faces can set its gap. The melt's height is fixed by an assumed volume for each oxide, which the added thickness mostly repeats.", "note": "This is one small glass. Its step scatters from glass to glass by 0.6 to 1.2 V, depending on the layer, so only the mean of many is a prediction. A state's shares are as the DFT code divides it among the atoms, and another division would give other shares.", "zero_of_the_shifts": "The blank only adds HfO₂ to HfO₂, which should shift nothing, yet its vacuum step lies 0.26 ± 0.05 V from that of the stack with no layer, for an unknown cause. So the zero of these shifts is unsure by about that much, and those from the blank were mostly more negative than the measured ones.", "threshold_shift_of_all_cells_V": {"mean": -0.469, "standard_error": 0.066, "cells": 127, "mean_from_the_stack_with_no_layer": -0.197}, "r2SCAN": {"vacuum_step_hafnia_less_silica_eV": -1.807, "slab_gap_eV": 4.146, "highest_filled_state_shares": {"Si": 0.01, "O": 0.93, "Hf": 0.02, "Th": 0.04}, "lowest_empty_state_shares": {"Si": 0.0, "O": 0.39, "Hf": 0.59, "Th": 0.02}, "threshold_shift_V": 0.566, "largest_force_left_eV_per_angstrom": 0.079, "dopants": {"Th": {"effective_coordination_number": 5.72, "oxygen_bond_angstrom": 2.352, "share_of_its_oxygens_on_Si": 0.42, "share_of_its_oxygens_on_Hf": 0.67}}, "Si_O_Si_bridges": 41, "oxygens_on_one_Si": 15, "O_O_bonds": 0}, "structure_from_the_learned_potentials": {"cell_angstrom": [10.5, 10.5, 30.0], "elements": "Si Si O O O O Si Si O Si Si Si O O Si O O O O O Si Si Si O Si Si O O Si Si O Si O O O O O Si Si O O O O O O O O O O O Si O Si O O O Si O O O Si O O O O O O O O Si Si O O O O O Hf Hf Hf O O O Hf O O O O O Hf O Hf O Hf O O O O Hf O O Hf O Hf Hf Hf O O Hf Hf O Hf O O O O O Hf O O O O O Hf Hf Hf O Hf O Hf O O O O O O Hf O O O O O Hf O Hf O Th O O O Th Th O O O Th O O Th Th O O O O Th O O Th O", "tags": "111011101000100000101010100111110001000011100110010010100101111001100101112111111212122221212121122212221112112222121112212121122211112222221121111111111111111111111111", "positions_angstrom": [[1.193, 0.938, 13.64], [8.097, 1.085, 9.313], [2.038, 5.77, 9.729], [2.651, 1.291, 7.343], [9.78, 4.633, 15.309], [9.929, 8.866, 10.873], [8.118, 8.769, 14.333], [8.625, 1.405, 6.234], [0.451, 2.558, 13.072], [2.862, 2.906, 7.274], [1.826, 6.92, 8.627], [10.411, 3.842, 6.184], [3.406, 0.106, 17.717], [6.499, 3.457, 7.507], [7.624, 4.631, 7.551], [4.256, 3.054, 6.352], [7.015, 5.874, 6.727], [8.949, 10.359, 5.811], [8.035, 8.96, 12.723], [7.37, 8.236, 5.686], [10.49, 10.386, 10.936], [3.783, 0.12, 7.381], [2.67, 4.325, 10.098], [3.461, 9.398, 6.35], [8.606, 8.117, 11.452], [7.291, 8.768, 8.892], [8.755, 1.414, 7.877], [8.896, 6.613, 11.862], [0.295, 3.672, 11.885], [7.878, 3.899, 10.397], [0.386, 4.963, 12.881], [2.695, 8.701, 12.973], [2.096, 7.242, 5.481], [6.136, 8.044, 8.002], [7.091, 1.838, 5.748], [3.845, 5.353, 14.058], [9.135, 4.276, 7.097], [0.604, 6.722, 5.968], [6.324, 7.329, 6.538], [3.176, 3.6, 8.732], [2.653, 1.743, 13.591], [1.383, 0.164, 10.117], [7.401, 2.42, 9.915], [7.843, 4.937, 9.115], [9.776, 2.42, 5.602], [7.466, 8.059, 10.299], [1.67, 8.326, 9.36], [1.421, 3.504, 6.767], [3.222, 7.095, 7.803], [9.328, 3.769, 11.172], [3.409, 7.758, 6.325], [8.639, 8.682, 7.933], [4.047, 1.831, 14.456], [4.869, 7.239, 5.816], [3.074, 9.17, 11.446], [10.0, 7.893, 5.703], [8.78, 8.806, 6.284], [8.394, 2.567, 17.156], [7.026, 10.352, 9.14], [6.929, 4.345, 11.64], [4.752, 6.763, 14.195], [1.586, 7.55, 13.217], [3.882, 4.436, 11.159], [5.224, 0.85, 7.156], [3.758, 9.966, 8.842], [1.44, 3.489, 10.769], [2.042, 9.858, 13.972], [0.204, 5.249, 5.347], [0.657, 6.54, 7.585], [2.559, 9.552, 9.925], [5.748, 2.313, 6.635], [9.314, 0.803, 10.334], [3.382, 4.532, 18.084], [6.695, 4.32, 14.678], [7.857, 2.538, 24.647], [7.856, 5.455, 17.343], [4.832, 7.864, 20.44], [2.165, 6.258, 18.147], [7.528, 9.535, 19.325], [5.966, 6.327, 13.192], [6.106, 2.469, 20.835], [2.607, 6.042, 24.641], [10.094, 7.736, 20.522], [10.298, 2.541, 24.59], [9.02, 9.514, 20.748], [7.859, 6.036, 24.642], [2.6, 9.542, 24.645], [10.252, 7.793, 22.633], [9.003, 7.79, 24.22], [0.944, 7.677, 19.013], [6.416, 9.538, 23.12], [5.94, 8.099, 18.78], [9.004, 0.787, 24.222], [6.109, 6.171, 20.907], [7.53, 4.284, 22.83], [5.515, 2.57, 17.472], [8.946, 5.997, 20.863], [3.75, 0.789, 24.22], [5.003, 0.788, 22.635], [7.532, 0.785, 22.834], [4.791, 0.703, 20.535], [5.003, 7.787, 22.633], [3.751, 7.791, 24.217], [3.753, 4.29, 24.222], [10.275, 0.69, 20.491], [5.028, 2.586, 13.426], [0.974, 6.015, 21.068], [1.167, 6.043, 23.114], [5.16, 4.395, 12.663], [0.396, 5.029, 18.634], [6.417, 6.037, 23.119], [7.531, 7.789, 22.832], [5.003, 4.288, 22.637], [10.254, 0.789, 22.634], [1.012, 9.557, 20.855], [10.3, 6.042, 24.587], [7.583, 5.916, 19.37], [8.608, 1.03, 19.341], [8.536, 7.712, 19.104], [2.281, 7.793, 22.826], [2.282, 0.792, 22.829], [3.626, 9.517, 20.192], [6.416, 2.535, 23.12], [9.518, 4.234, 17.261], [1.164, 9.542, 23.115], [0.58, 2.575, 20.931], [7.046, 2.422, 18.841], [10.295, 9.542, 24.589], [1.167, 2.541, 23.117], [2.606, 2.542, 24.646], [6.16, 9.514, 21.026], [3.133, 7.988, 17.65], [6.014, 0.557, 18.992], [3.532, 2.197, 19.948], [5.042, 9.538, 24.588], [9.004, 4.286, 24.217], [5.048, 2.538, 24.594], [5.049, 6.042, 24.593], [7.852, 9.538, 24.653], [2.282, 4.291, 22.83], [6.091, 4.485, 18.929], [10.294, 4.456, 20.526], [10.253, 4.287, 22.632], [2.029, 9.414, 18.713], [5.106, 6.89, 15.788], [9.668, 0.572, 16.8], [4.58, 0.535, 15.234], [9.303, 9.697, 14.967], [0.59, 1.169, 15.135], [5.251, 9.323, 16.597], [0.619, 8.064, 15.157], [0.874, 3.162, 16.844], [7.695, 9.917, 17.346], [3.558, 2.994, 15.597], [5.612, 4.589, 16.517], [0.712, 9.319, 16.948], [0.871, 0.721, 18.725], [8.398, 5.325, 13.518], [1.45, 4.107, 14.78], [1.528, 6.125, 16.177], [8.868, 7.307, 14.632], [4.046, 8.156, 13.732], [0.304, 0.2, 12.474], [2.841, 2.224, 17.705], [8.592, 3.939, 19.413], [6.684, 8.971, 14.993], [4.397, 4.356, 20.346], [3.52, 6.423, 19.931]]}, "structure_after_r2SCAN": {"cell_angstrom": [10.5, 10.5, 30.0], "elements": "Si Si O O O O Si Si O Si Si Si O O Si O O O O O Si Si Si O Si Si O O Si Si O Si O O O O O Si Si O O O O O O O O O O O Si O Si O O O Si O O O Si O O O O O O O O Si Si O O O O O Hf Hf Hf O O O Hf O O O O O Hf O Hf O Hf O O O O Hf O O Hf O Hf Hf Hf O O Hf Hf O Hf O O O O O Hf O O O O O Hf Hf Hf O Hf O Hf O O O O O O Hf O O O O O Hf O Hf O Th O O O Th Th O O O Th O O Th Th O O O O Th O O Th O", "tags": "111011101000100000101010100111110001000011100110010010100101111001100101112111111212122221212121122212221112112222121112212121122211112222221121111111111111111111111111", "positions_angstrom": [[1.202, 0.976, 13.518], [8.076, 1.097, 9.305], [2.008, 5.765, 9.72], [2.651, 1.291, 7.343], [9.817, 4.863, 15.156], [9.919, 8.923, 10.701], [8.096, 8.911, 14.174], [8.625, 1.405, 6.234], [0.427, 2.557, 12.983], [2.862, 2.906, 7.274], [1.826, 6.92, 8.627], [10.411, 3.842, 6.184], [3.418, 0.234, 17.506], [6.499, 3.457, 7.507], [7.624, 4.631, 7.551], [4.256, 3.054, 6.352], [7.015, 5.874, 6.727], [8.949, 10.359, 5.811], [8.082, 9.083, 12.566], [7.37, 8.236, 5.686], [10.488, 10.429, 10.843], [3.783, 0.12, 7.381], [2.626, 4.316, 10.076], [3.461, 9.398, 6.35], [8.644, 8.167, 11.35], [7.291, 8.768, 8.892], [8.755, 1.414, 7.877], [9.002, 6.691, 11.791], [0.268, 3.644, 11.784], [7.838, 3.886, 10.364], [0.442, 4.965, 12.715], [2.662, 8.741, 12.926], [2.096, 7.242, 5.481], [6.136, 8.044, 8.002], [7.091, 1.838, 5.748], [3.909, 5.432, 14.068], [9.135, 4.276, 7.097], [0.604, 6.722, 5.968], [6.324, 7.329, 6.538], [3.176, 3.6, 8.732], [2.688, 1.671, 13.285], [1.374, 0.202, 10.022], [7.338, 2.418, 9.89], [7.843, 4.937, 9.115], [9.776, 2.42, 5.602], [7.447, 8.02, 10.273], [1.672, 8.332, 9.347], [1.421, 3.504, 6.767], [3.222, 7.095, 7.803], [9.272, 3.759, 11.15], [3.409, 7.758, 6.325], [8.639, 8.682, 7.933], [4.004, 1.852, 14.235], [4.869, 7.239, 5.816], [3.05, 9.221, 11.417], [10.0, 7.893, 5.703], [8.78, 8.806, 6.284], [8.411, 2.709, 16.925], [7.026, 10.352, 9.14], [6.897, 4.41, 11.567], [4.789, 6.871, 14.104], [1.581, 7.557, 13.143], [3.791, 4.45, 11.182], [5.224, 0.85, 7.156], [3.758, 9.966, 8.842], [1.376, 3.438, 10.642], [1.986, 9.87, 13.928], [0.204, 5.249, 5.347], [0.657, 6.54, 7.585], [2.542, 9.575, 9.894], [5.748, 2.313, 6.635], [9.308, 0.885, 10.322], [3.397, 4.616, 17.885], [6.653, 4.402, 14.451], [7.845, 2.678, 24.425], [7.872, 5.638, 17.126], [4.845, 7.963, 20.263], [2.222, 6.37, 17.972], [7.579, 9.663, 19.126], [5.939, 6.468, 13.032], [6.115, 2.597, 20.608], [2.595, 6.183, 24.419], [10.132, 7.869, 20.29], [10.286, 2.681, 24.368], [9.049, 9.655, 20.545], [7.847, 6.177, 24.42], [2.588, 9.682, 24.423], [10.24, 7.934, 22.411], [8.991, 7.93, 23.998], [1.023, 7.782, 18.831], [6.404, 9.678, 22.898], [6.11, 8.027, 18.685], [8.992, 0.927, 24.0], [6.093, 6.268, 20.737], [7.517, 4.425, 22.608], [5.593, 2.686, 17.238], [8.9, 6.176, 20.578], [3.738, 0.929, 23.998], [4.99, 0.928, 22.413], [7.52, 0.926, 22.612], [4.812, 0.815, 20.292], [4.991, 7.927, 22.411], [3.738, 7.931, 23.995], [3.741, 4.43, 24.0], [10.302, 0.834, 20.274], [5.025, 2.644, 13.29], [0.936, 6.156, 20.862], [1.155, 6.183, 22.892], [5.165, 4.471, 12.6], [0.421, 5.167, 18.457], [6.405, 6.177, 22.897], [7.518, 7.93, 22.61], [4.99, 4.429, 22.415], [10.242, 0.929, 22.412], [1.036, 9.702, 20.64], [10.287, 6.182, 24.365], [7.526, 6.217, 19.083], [8.637, 1.17, 19.134], [8.682, 7.905, 18.806], [2.268, 7.934, 22.604], [2.27, 0.933, 22.606], [3.672, 9.623, 19.966], [6.404, 2.675, 22.898], [9.511, 4.387, 17.102], [1.152, 9.683, 22.893], [0.573, 2.724, 20.714], [7.089, 2.554, 18.606], [10.282, 9.683, 24.367], [1.155, 2.682, 22.895], [2.593, 2.682, 24.424], [6.179, 9.644, 20.81], [3.21, 8.102, 17.485], [6.04, 0.652, 18.763], [3.55, 2.312, 19.734], [5.029, 9.678, 24.366], [8.992, 4.427, 23.995], [5.035, 2.678, 24.372], [5.037, 6.182, 24.371], [7.84, 9.679, 24.431], [2.269, 4.432, 22.608], [6.114, 4.647, 18.695], [10.235, 4.605, 20.306], [10.241, 4.428, 22.41], [2.051, 9.527, 18.483], [5.213, 7.006, 15.677], [9.669, 0.71, 16.596], [4.56, 0.569, 15.007], [9.296, 9.833, 14.795], [0.714, 1.274, 15.044], [5.239, 9.471, 16.398], [0.533, 8.108, 15.03], [0.817, 3.302, 16.668], [7.741, 10.048, 17.16], [3.451, 2.97, 15.386], [5.582, 4.685, 16.323], [0.694, 9.425, 16.79], [0.903, 0.865, 18.515], [8.385, 5.414, 13.399], [1.47, 4.272, 14.62], [1.593, 6.233, 16.028], [8.764, 7.431, 14.506], [4.013, 8.243, 13.718], [0.313, 0.188, 12.388], [2.719, 2.318, 17.526], [8.604, 4.057, 19.169], [6.653, 9.163, 14.778], [4.454, 4.451, 20.13], [3.546, 6.516, 19.754]]}, "run_times": ["melt and quench of 2 cells with the learned potential PET-MAD, 64 runs (168 atoms): 2,776 to 5,001 s each on 4 vCPUs (AMD EPYC, Intel Xeon).", "r²SCAN relaxation, 127 runs (168 atoms): 162 to 802 s each on 16 vCPUs (AMD EPYC, Intel Xeon).", "HSE06 single point, 4 runs (168 atoms): 509 to 933 s each on 16 vCPUs (AMD EPYC, Intel Xeon)."]}